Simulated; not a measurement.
{"formula": "Ni3Ru2Ir4", "space_group": "C2/m", "property": "relaxed structure and formation energy", "method": {"name": "r²SCAN", "program": "dft", "known_error": "On alloys and other crystals with few anions or none in our tests, it missed measured formation enthalpies by 0.05 eV per atom and volumes by 1.5% on average. Its competing phases and elements may have used any of our builds. Put on one zero, their energies agreed within 0.13 meV per atom in nine of ten, but about one magnetic run in fifty ended in another state."}, "notes": ["A learned potential took the relaxation's first steps, and DFT finished it. No distortion of lower symmetry was looked for, except any that an order of spins or orbitals brings, so the crystal may be unstable against one.", "The values with spin–orbit coupling rest on a further run, with no atom moved. All the others leave it out.", "The hull is built from a list of measured and predicted phases of these elements, in the same method. Most of those were relaxed by a learned potential and then loosely by DFT, which in a few left the potential's cell as it was.", "In our tests the cohesive energies of 22 transition metals missed by 0.4 eV per atom on average, and a compound carries its elements' errors in proportion.", "The states at the Fermi level are averaged over about 0.1 eV.", "A label such as Ni1 counts that element's sites, in the structure's order.", "The formation energy is relative to ferromagnetic fcc Ni, hcp Ru and fcc Ir.", "Our list of phases has no other structure of this formula, so none was compared.", "This is the lowest state found from 11 collinear starts."], "structure": {"cell": {"a": 8.433, "b": 3.704, "c": 7.882, "beta": 109.43}, "sites": [["Ni", "2a", 0, 0, 0], ["Ni", "4i", 0.3324, 0, 0.4431], ["Ru", "4i", 0.3324, 0, 0.775], ["Ir", "4i", 0.0064, 0, 0.3407], ["Ir", "4i", 0.3359, 0, 0.1112]], "relaxed_in": "r²SCAN", "before_relaxation": {"source": "a calculated one from the Alexandria database", "space_group": "C2/m", "cell": {"a": 8.506, "b": 3.744, "c": 7.956, "beta": 109.27}, "sites": [["Ni", "2a", 0, 0, 0], ["Ni", "4i", 0.3321, 0, 0.4433], ["Ru", "4i", 0.3328, 0, 0.7754], ["Ir", "4i", 0.0051, 0, 0.3398], ["Ir", "4i", 0.3355, 0, 0.1116]]}}, "values": {"formation_energy_eV_per_atom": 0.024, "energy_above_hull_meV_per_atom": 57, "cohesive_energy_eV_per_atom": 6.09, "band_gap_eV": 0.0, "states_at_fermi_level_per_eV_per_atom": 1.06, "unenhanced_sommerfeld_coefficient_mJ_per_K2_per_mol_of_atoms": 2.5, "density_g_per_cm3": 16.41, "volume_Å3_per_atom": 12.9, "magnetic_order": "none", "formation_energy_with_spin_orbit_eV_per_atom": 0.014, "band_gap_with_spin_orbit_eV": 0.0, "states_at_fermi_level_with_spin_orbit_per_eV_per_atom": 1.08, "dimensions_of_bonding": 3, "is_polar": false, "nearest_neighbours_Å": {"Ir–Ir": 2.55, "Ni–Ir": 2.58, "Ni–Ru": 2.59}, "neighbours": {"Ni1": "4 Ru at 2.63 Å and 8 Ir (4 at 2.63 and 4 at 2.67 Å) [cuboctahedron]", "Ni2": "6 Ir at 2.58 to 2.65 Å, 3 Ru (2 at 2.59 and 1 at 2.62 Å) and 3 Ni (2 at 2.64 and 1 at 2.67 Å) [cuboctahedron]", "Ru": "5 Ni (2 at 2.59, 1 at 2.62 and 2 at 2.63 Å) and 7 Ir at 2.63 to 2.70 Å [cuboctahedron]", "Ir1": "3 Ir (1 at 2.55 and 2 at 2.65 Å), 6 Ni at 2.58 to 2.67 Å and 3 Ru (2 at 2.63 and 1 at 2.70 Å) [cuboctahedron]", "Ir2": "4 Ni (3 at 2.63 and 1 at 2.67 Å), 4 Ir (2 at 2.63 and 2 at 2.65 Å) and 4 Ru (2 at 2.64 and 2 at 2.66 Å) [cuboctahedron]"}, "shortest_distances_of_other_pairs_Å": {"Ru–Ru": 3.7}, "lowest_mixture_of_other_formulas": [{"formula": "NiIr", "space_group": "I4_1/amd", "share_of_atoms": 0.667, "formation_energy_eV_per_atom": -0.021, "structure_is_from": "Alexandria"}, {"formula": "Ru2Ir", "space_group": "Cmcm", "share_of_atoms": 0.333, "formation_energy_eV_per_atom": -0.057, "structure_is_from": "Alexandria"}], "energy_above_that_mixture_meV_per_atom": 57}, "run_times": {"relaxation_and_ground_state": ["The learned potential PET-OMat, first guess at the structure, which DFT may not use (9 atoms): 7 s on 4 vCPUs (AMD EPYC).", "r²SCAN single point, 3 runs (9 atoms): from 9 s (288 k-points, light settings) to 14 s (100 k-points, spin-polarised) on 4 vCPUs (AMD EPYC), summing to 32 s.", "r²SCAN single point, 20 runs: from 9 s (9 atoms, 288 k-points, spin-polarised, light settings) to 36 s (18 atoms, 160 k-points, spin-polarised, light settings) on 16 vCPUs, summing to 5.1 min.", "r²SCAN relaxation, 2 runs (9 atoms): 14 s (320 k-points, 6 steps) and 20 s (800 k-points, 4 steps) on 16 vCPUs (AMD EPYC).", "r²SCAN single point with band energies (9 atoms, 480 k-points, bands at 539 k-points): 17 s on 16 vCPUs (Intel Xeon).", "r²SCAN single point with density of states (9 atoms, 180 k-points, 1,440-point k-mesh for the density of states): 12 s on 16 vCPUs (AMD EPYC).", "r²SCAN+SOC single point with density of states (9 atoms, 180 k-points, 1,440-point k-mesh for the density of states): 36 s on 16 vCPUs (AMD EPYC).", "Together these used 1.8 vCPU-hours."]}}